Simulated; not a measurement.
{"material": "amorphous Si₀.₆Ta₀.₄O₁.₈₉N₀.₂₁ on 4H-SiC", "family": "amorphous insulators on GaN and silicon carbide", "design": {"channel": "4H-SiC", "host": "Si", "guest": "Ta", "share": 0.4, "nitrogen": 0.1}, "what": "one periodic stack of amorphous Si₀.₆Ta₀.₄O₁.₈₉N₀.₂₁ and 4H-SiC(0001), with two interfaces", "formula": "Ta14C120H24N8O77Si141", "method": "Quenched from the melt with the learned potential PET-MAD, and partly relaxed in r²SCAN with the channel's inner planes held. The barriers use this stack's line-up, HSE06 edges for the channel, and dielectric-dependent PBE0 edges for the vibrating glass. The channel is two mirrored halves, whose backs are capped with hydrogen and face each other across a gap.", "check_against_measurements": {"summary": "Barriers for holes were compared with 18 photoemission values from three groups, mostly of simple oxides on GaN. A change of insulator within one group's values was 0.63 eV off, against 1.03 eV for predicting no change, but among the metal oxides alone it was hardly better than predicting no change. Barriers for electrons failed the same check (1.6 eV off, no better than no change), and oxynitrides, the interface's own dipole and the other properties are unchecked.", "properties": {"barrier for holes": {"bar": "missed, with an error in a change of 0.63 eV, where 0.5 was allowed and predicting no change gives 1.03", "least_change_taken_as_resolved": "0.65 eV"}}, "failed": {"barrier for electrons": "an error in a change of 1.63 eV, against a bar of 0.50 and 1.60 for predicting no change"}}, "known_limit": "Against 12 measured cases on GaN and SiC, ten of this method's conduction edges were within about 0.8 eV, as often high as low. MgO's was about 3 eV too low, and that of an oxide of Al and Ti 1.5 eV too high. So a change in the barrier for electrons between insulators was no better than predicting none.", "caveats": ["By our own rule, a cell is partly crystallised if its cations' strongest Bragg peak is over half a perfect crystal's. Glassy ones have 0.15 to 0.4 of it, and some lie between.", "The hybrid's gaps of these glasses can miss those of real films by about 2 eV either way. Silica's is 9.9 eV against a measured 8.9 (Afanas'ev and Stesmans, 2000), and MgO's barriers on GaN are 2.3 eV for holes and 0.1 for electrons, against a measured 1.2 and 2.8 (Supardan and colleagues, 2019)."], "against_photoemission": "This very pair wasn't compared. In the check's SiO₂ on 4H-SiC, the insulator's conduction edge over the channel's valence edge is 0.13 eV above one group's measured value, and the barrier for holes is 0.88 eV above one group's measured value. Nitrogen moves the valence edge, and this design may miss by another amount.", "quench_ps": 13.8, "partly_crystallised": false, "strongest_bragg_peak_of_the_cations": 0.251, "barriers_ev": {"electrons": 1.516, "holes": 1.641}, "r2scan_gap_at_one_k_point_ev": 1.432, "largest_force_left_ev_angstrom": 0.102, "structure_from_learned_potential": {"lattice_angstrom": [[9.228, 5.328, 0.0], [-9.228, 5.328, 0.0], [0.0, 0.0, 46.748]], "sites_fractional": [["Si", 0.0069, 0.5019, 0.5859], ["Si", 0.1702, 0.8374, 0.5848], ["Si", 0.9983, 0.006, 0.5844], ["Si", 0.1721, 0.3359, 0.5866], ["Si", 0.3352, 0.6712, 0.5855], ["Si", 0.3282, 0.166, 0.5876], ["Si", 0.5026, 0.5135, 0.5894], ["Si", 0.67, 0.8422, 0.5855], ["Si", 0.4966, 0.0021, 0.5891], ["Si", 0.6633, 0.3297, 0.5876], ["Si", 0.835, 0.6696, 0.5789], ["Si", 0.8333, 0.1696, 0.5843], ["C", 0.1679, 0.6703, 0.5719], ["C", 0.3324, 0.004, 0.5725], ["C", 0.1664, 0.1689, 0.5722], ["C", 0.3373, 0.5047, 0.5726], ["C", 0.5014, 0.8362, 0.5732], ["C", 0.4992, 0.3395, 0.5759], ["C", 0.6689, 0.6718, 0.5732], ["C", 0.8331, 0.0032, 0.5705], ["C", 0.6655, 0.1685, 0.5727], ["C", 0.8349, 0.5007, 0.5745], ["C", 0.0011, 0.8373, 0.5725], ["C", 0.0033, 0.3358, 0.5723], ["Si", 0.1676, 0.6673, 0.532], ["Si", 0.3339, 0.0011, 0.5326], ["Si", 0.1668, 0.1676, 0.5322], ["Si", 0.3343, 0.5004, 0.5326], ["Si", 0.5002, 0.8344, 0.5328], ["Si", 0.4989, 0.334, 0.5338], ["Si", 0.6658, 0.6672, 0.5318], ["Si", 0.833, 0.0009, 0.5313], ["Si", 0.6654, 0.1663, 0.5327], ["Si", 0.8335, 0.4989, 0.5321], ["Si", 0.0007, 0.8347, 0.5314], ["Si", 0.0011, 0.3337, 0.5323], ["C", 0.1667, 0.5, 0.519], ["C", 0.3333, 0.8333, 0.519], ["C", 0.1667, 1.0, 0.519], ["C", 0.3333, 0.3333, 0.519], ["C", 0.5, 0.6667, 0.519], ["C", 0.5, 0.1667, 0.519], ["C", 0.6667, 0.5, 0.519], ["C", 0.8333, 0.8333, 0.519], ["C", 0.6667, 1.0, 0.519], ["C", 0.8333, 0.3333, 0.519], ["C", 0.0, 0.6667, 0.519], ["C", 0.0, 0.1667, 0.519], ["Si", 0.1667, 0.5, 0.4785], ["Si", 0.3333, 0.8333, 0.4785], ["Si", 0.1667, 1.0, 0.4785], ["Si", 0.3333, 0.3333, 0.4785], ["Si", 0.5, 0.6667, 0.4785], ["Si", 0.5, 0.1667, 0.4785], ["Si", 0.6667, 0.5, 0.4785], ["Si", 0.8333, 0.8333, 0.4785], ["Si", 0.6667, 1.0, 0.4785], ["Si", 0.8333, 0.3333, 0.4785], ["Si", 0.0, 0.6667, 0.4785], ["Si", 0.0, 0.1667, 0.4785], ["C", 0.1667, 0.6667, 0.465], ["C", 0.3333, 0.0, 0.465], ["C", 0.1667, 0.1667, 0.465], ["C", 0.3333, 0.5, 0.465], ["C", 0.5, 0.8333, 0.465], ["C", 0.5, 0.3333, 0.465], ["C", 0.6667, 0.6667, 0.465], ["C", 0.8333, 0.0, 0.465], ["C", 0.6667, 0.1667, 0.465], ["C", 0.8333, 0.5, 0.465], ["C", 0.0, 0.8333, 0.465], ["C", 0.0, 0.3333, 0.465], ["Si", 0.1667, 0.6667, 0.4246], ["Si", 0.3333, 0.0, 0.4246], ["Si", 0.1667, 0.1667, 0.4246], ["Si", 0.3333, 0.5, 0.4246], ["Si", 0.5, 0.8333, 0.4246], ["Si", 0.5, 0.3333, 0.4246], ["Si", 0.6667, 0.6667, 0.4246], ["Si", 0.8333, 0.0, 0.4246], ["Si", 0.6667, 0.1667, 0.4246], ["Si", 0.8333, 0.5, 0.4246], ["Si", 0.0, 0.8333, 0.4246], ["Si", 0.0, 0.3333, 0.4246], ["C", 1.0, 0.5, 0.4113], ["C", 0.1667, 0.8333, 0.4113], ["C", 0.0, 0.0, 0.4113], ["C", 0.1667, 0.3333, 0.4113], ["C", 0.3333, 0.6667, 0.4113], ["C", 0.3333, 0.1667, 0.4113], ["C", 0.5, 0.5, 0.4113], ["C", 0.6667, 0.8333, 0.4113], ["C", 0.5, 1.0, 0.4113], ["C", 0.6667, 0.3333, 0.4113], ["C", 0.8333, 0.6667, 0.4113], ["C", 0.8333, 0.1667, 0.4113], ["Si", 1.0, 0.5, 0.3708], ["Si", 0.1667, 0.8333, 0.3708], ["Si", 0.0, 0.0, 0.3708], ["Si", 0.1667, 0.3333, 0.3708], ["Si", 0.3333, 0.6667, 0.3708], ["Si", 0.3333, 0.1667, 0.3708], ["Si", 0.5, 0.5, 0.3708], ["Si", 0.6667, 0.8333, 0.3708], ["Si", 0.5, 1.0, 0.3708], ["Si", 0.6667, 0.3333, 0.3708], ["Si", 0.8333, 0.6667, 0.3708], ["Si", 0.8333, 0.1667, 0.3708], ["C", 0.1667, 0.6667, 0.3573], ["C", 0.3333, 0.0, 0.3573], ["C", 0.1667, 0.1667, 0.3573], ["C", 0.3333, 0.5, 0.3573], ["C", 0.5, 0.8333, 0.3573], ["C", 0.5, 0.3333, 0.3573], ["C", 0.6667, 0.6667, 0.3573], ["C", 0.8333, 0.0, 0.3573], ["C", 0.6667, 0.1667, 0.3573], ["C", 0.8333, 0.5, 0.3573], ["C", 0.0, 0.8333, 0.3573], ["C", 0.0, 0.3333, 0.3573], ["H", 0.1667, 0.6667, 0.3344], ["H", 0.3333, 0.0, 0.3344], ["H", 0.1667, 0.1667, 0.3344], ["H", 0.3333, 0.5, 0.3344], ["H", 0.5, 0.8333, 0.3344], ["H", 0.5, 0.3333, 0.3344], ["H", 0.6667, 0.6667, 0.3344], ["H", 0.8333, 0.0, 0.3344], ["H", 0.6667, 0.1667, 0.3344], ["H", 0.8333, 0.5, 0.3344], ["H", 0.0, 0.8333, 0.3344], ["H", 0.0, 0.3333, 0.3344], ["Si", 0.0024, 0.5005, 0.9991], ["Si", 0.1666, 0.8347, 0.9977], ["Si", 0.0062, 0.0165, 0.9971], ["Si", 0.1719, 0.3395, 0.0019], ["Si", 0.3393, 0.6748, 0.9992], ["Si", 0.3348, 0.1628, 0.9999], ["Si", 0.5036, 0.5044, 0.0007], ["Si", 0.6646, 0.8433, 0.9997], ["Si", 0.4993, 0.9998, 0.001], ["Si", 0.6665, 0.3366, 0.0018], ["Si", 0.837, 0.6713, 0.0017], ["Si", 0.8337, 0.176, 0.9994], ["C", 0.1674, 0.6685, 0.0122], ["C", 0.3316, 0.9972, 0.0138], ["C", 0.1713, 0.1711, 0.0135], ["C", 0.3384, 0.5072, 0.0131], ["C", 0.5001, 0.8366, 0.0153], ["C", 0.4987, 0.3347, 0.0138], ["C", 0.6699, 0.6737, 0.0129], ["C", 0.8367, 0.008, 0.0117], ["C", 0.6658, 0.1694, 0.0135], ["C", 0.8366, 0.5034, 0.0142], ["C", 0.0024, 0.8423, 0.0113], ["C", 0.0019, 0.3369, 0.0138], ["Si", 0.167, 0.6673, 0.0531], ["Si", 0.3325, 0.9986, 0.0538], ["Si", 0.1672, 0.1667, 0.0538], ["Si", 0.3345, 0.5017, 0.0538], ["Si", 0.4996, 0.8336, 0.0545], ["Si", 0.4992, 0.3331, 0.0541], ["Si", 0.6673, 0.6682, 0.0538], ["Si", 0.8343, 0.0016, 0.0531], ["Si", 0.6665, 0.1668, 0.054], ["Si", 0.8343, 0.5006, 0.0543], ["Si", 0.0008, 0.8358, 0.0531], ["Si", 1.0, 0.3341, 0.054], ["C", 0.1667, 0.5, 0.0672], ["C", 0.3333, 0.8333, 0.0672], ["C", 0.1667, 1.0, 0.0672], ["C", 0.3333, 0.3333, 0.0672], ["C", 0.5, 0.6667, 0.0672], ["C", 0.5, 0.1667, 0.0672], ["C", 0.6667, 0.5, 0.0672], ["C", 0.8333, 0.8333, 0.0672], ["C", 0.6667, 1.0, 0.0672], ["C", 0.8333, 0.3333, 0.0672], ["C", 0.0, 0.6667, 0.0672], ["C", 0.0, 0.1667, 0.0672], ["Si", 0.1667, 0.5, 0.1077], ["Si", 0.3333, 0.8333, 0.1077], ["Si", 0.1667, 1.0, 0.1077], ["Si", 0.3333, 0.3333, 0.1077], ["Si", 0.5, 0.6667, 0.1077], ["Si", 0.5, 0.1667, 0.1077], ["Si", 0.6667, 0.5, 0.1077], ["Si", 0.8333, 0.8333, 0.1077], ["Si", 0.6667, 1.0, 0.1077], ["Si", 0.8333, 0.3333, 0.1077], ["Si", 0.0, 0.6667, 0.1077], ["Si", 0.0, 0.1667, 0.1077], ["C", 0.1667, 0.6667, 0.1212], ["C", 0.3333, 0.0, 0.1212], ["C", 0.1667, 0.1667, 0.1212], ["C", 0.3333, 0.5, 0.1212], ["C", 0.5, 0.8333, 0.1212], ["C", 0.5, 0.3333, 0.1212], ["C", 0.6667, 0.6667, 0.1212], ["C", 0.8333, 0.0, 0.1212], ["C", 0.6667, 0.1667, 0.1212], ["C", 0.8333, 0.5, 0.1212], ["C", 0.0, 0.8333, 0.1212], ["C", 0.0, 0.3333, 0.1212], ["Si", 0.1667, 0.6667, 0.1616], ["Si", 0.3333, 0.0, 0.1616], ["Si", 0.1667, 0.1667, 0.1616], ["Si", 0.3333, 0.5, 0.1616], ["Si", 0.5, 0.8333, 0.1616], ["Si", 0.5, 0.3333, 0.1616], ["Si", 0.6667, 0.6667, 0.1616], ["Si", 0.8333, 0.0, 0.1616], ["Si", 0.6667, 0.1667, 0.1616], ["Si", 0.8333, 0.5, 0.1616], ["Si", 0.0, 0.8333, 0.1616], ["Si", 0.0, 0.3333, 0.1616], ["C", 1.0, 0.5, 0.1749], ["C", 0.1667, 0.8333, 0.1749], ["C", 0.0, 0.0, 0.1749], ["C", 0.1667, 0.3333, 0.1749], ["C", 0.3333, 0.6667, 0.1749], ["C", 0.3333, 0.1667, 0.1749], ["C", 0.5, 0.5, 0.1749], ["C", 0.6667, 0.8333, 0.1749], ["C", 0.5, 1.0, 0.1749], ["C", 0.6667, 0.3333, 0.1749], ["C", 0.8333, 0.6667, 0.1749], ["C", 0.8333, 0.1667, 0.1749], ["Si", 1.0, 0.5, 0.2154], ["Si", 0.1667, 0.8333, 0.2154], ["Si", 0.0, 0.0, 0.2154], ["Si", 0.1667, 0.3333, 0.2154], ["Si", 0.3333, 0.6667, 0.2154], ["Si", 0.3333, 0.1667, 0.2154], ["Si", 0.5, 0.5, 0.2154], ["Si", 0.6667, 0.8333, 0.2154], ["Si", 0.5, 1.0, 0.2154], ["Si", 0.6667, 0.3333, 0.2154], ["Si", 0.8333, 0.6667, 0.2154], ["Si", 0.8333, 0.1667, 0.2154], ["C", 0.1667, 0.6667, 0.2289], ["C", 0.3333, 0.0, 0.2289], ["C", 0.1667, 0.1667, 0.2289], ["C", 0.3333, 0.5, 0.2289], ["C", 0.5, 0.8333, 0.2289], ["C", 0.5, 0.3333, 0.2289], ["C", 0.6667, 0.6667, 0.2289], ["C", 0.8333, 0.0, 0.2289], ["C", 0.6667, 0.1667, 0.2289], ["C", 0.8333, 0.5, 0.2289], ["C", 0.0, 0.8333, 0.2289], ["C", 0.0, 0.3333, 0.2289], ["H", 0.1667, 0.6667, 0.2518], ["H", 0.3333, 0.0, 0.2518], ["H", 0.1667, 0.1667, 0.2518], ["H", 0.3333, 0.5, 0.2518], ["H", 0.5, 0.8333, 0.2518], ["H", 0.5, 0.3333, 0.2518], ["H", 0.6667, 0.6667, 0.2518], ["H", 0.8333, 0.0, 0.2518], ["H", 0.6667, 0.1667, 0.2518], ["H", 0.8333, 0.5, 0.2518], ["H", 0.0, 0.8333, 0.2518], ["H", 0.0, 0.3333, 0.2518], ["O", 0.65, 0.1945, 0.8504], ["O", 0.5246, 0.7389, 0.677], ["O", 0.1684, 0.2558, 0.8731], ["Ta", 0.9894, 0.491, 0.683], ["Si", 0.7567, 0.1196, 0.8526], ["Ta", 0.5698, 0.7782, 0.8805], ["O", 0.3426, 0.1344, 0.8518], ["O", 0.2027, 0.4446, 0.7608], ["Si", 0.8325, 0.7376, 0.6869], ["O", 0.0315, 0.4983, 0.6204], ["O", 0.1054, 0.4751, 0.8842], ["O", 0.2881, 0.7169, 0.7878], ["Si", 0.4597, 0.0725, 0.6918], ["Si", 0.8073, 0.952, 0.7298], ["N", 0.9323, 0.2299, 0.858], ["O", 0.3623, 0.6949, 0.9646], ["O", 0.5007, 0.3327, 0.6609], ["Ta", 0.0972, 0.2561, 0.827], ["O", 0.6162, 0.5261, 0.8294], ["O", 0.3313, 0.1323, 0.9658], ["O", 0.9697, 0.2214, 0.7969], ["O", 0.2061, 0.9982, 0.9049], ["O", 0.3801, 0.4757, 0.6694], ["N", 0.0058, 0.2603, 0.9219], ["Si", 0.5305, 0.6093, 0.6587], ["O", 0.9053, 0.1111, 0.7165], ["O", 0.6854, 0.5037, 0.9204], ["Si", 0.9165, 0.3339, 0.9408], ["Si", 0.8363, 0.0098, 0.6322], ["Si", 0.3227, 0.4053, 0.7745], ["O", 0.9649, 0.8432, 0.6658], ["O", 0.9772, 0.0033, 0.619], ["O", 0.7904, 0.6479, 0.767], ["O", 0.5247, 0.5642, 0.6234], ["O", 0.173, 0.3452, 0.9673], ["O", 0.8345, 0.2073, 0.965], ["Si", 0.4925, 0.8377, 0.947], ["Ta", 0.1517, 0.8769, 0.658], ["Si", 0.1813, 0.504, 0.6336], ["N", 0.0439, 0.6647, 0.7636], ["O", 0.6664, 0.3561, 0.9669], ["O", 0.0243, 0.0614, 0.9622], ["Ta", 0.9542, 0.7238, 0.7988], ["O", 0.8927, 0.9791, 0.76], ["Si", 0.1088, 0.2161, 0.9437], ["O", 0.8253, 0.3573, 0.9152], ["O", 0.1544, 0.8541, 0.8086], ["O", 0.6338, 0.8936, 0.726], ["O", 0.834, 0.6438, 0.965], ["O", 0.6911, 0.6401, 0.668], ["N", 0.1335, 0.1901, 0.6764], ["O", 0.8291, 0.8006, 0.813], ["O", 0.6588, 0.848, 0.7853], ["Ta", 0.2923, 0.2842, 0.653], ["O", 0.2134, 0.4667, 0.8343], ["O", 0.8803, 0.6334, 0.7044], ["O", 0.2564, 0.2928, 0.8002], ["Ta", 0.2004, 0.6161, 0.7533], ["O", 0.6952, 0.8613, 0.6203], ["O", 0.6747, 0.983, 0.8746], ["O", 0.2466, 0.2486, 0.9244], ["O", 0.6736, 0.327, 0.6217], ["O", 0.2042, 0.6978, 0.8446], ["Ta", 0.4795, 0.1278, 0.8299], ["O", 0.4938, 0.1932, 0.7917], ["Si", 0.262, 0.7929, 0.8162], ["O", 0.7307, 0.0457, 0.8212], ["Ta", 0.3269, 0.0032, 0.9344], ["Si", 0.9681, 0.161, 0.6847], ["O", 0.1668, 0.5229, 0.6668], ["O", 0.394, 0.8783, 0.9226], ["O", 0.4587, 0.5593, 0.7828], ["O", 0.3082, 0.0399, 0.675], ["O", 0.3154, 0.6534, 0.6202], ["Ta", 0.8544, 0.0017, 0.799], ["Ta", 0.5134, 0.263, 0.7532], ["O", 0.4785, 0.9982, 0.6221], ["O", 0.5385, 0.7455, 0.837], ["O", 0.3698, 0.6525, 0.8788], ["O", 0.35, 0.7033, 0.7262], ["O", 0.8427, 0.0235, 0.6658], ["Si", 0.642, 0.3189, 0.656], ["O", 0.4185, 0.9353, 0.8238], ["N", 0.1486, 0.8205, 0.9605], ["O", 0.6709, 0.6766, 0.8773], ["O", 0.4426, 0.9149, 0.6924], ["O", 0.4914, 0.9853, 0.9659], ["O", 0.8053, 0.4419, 0.667], ["O", 0.4606, 0.1814, 0.9139], ["O", 0.0183, 0.0498, 0.8242], ["Si", 0.2231, 0.5722, 0.8601], ["O", 0.5336, 0.5114, 0.9656], ["O", 0.4823, 0.3917, 0.8771], ["O", 0.1497, 0.831, 0.6195], ["O", 0.1193, 0.717, 0.6763], ["O", 0.5601, 0.7874, 0.9199], ["Si", 0.8178, 0.4974, 0.9039], ["O", 0.8373, 0.1516, 0.6188], ["Ta", 0.8687, 0.5698, 0.7428], ["Si", 0.6681, 0.4978, 0.9539], ["Si", 0.0131, 0.6615, 0.9486], ["O", 0.0255, 0.5059, 0.7229], ["O", 0.772, 0.4971, 0.8713], ["Si", 0.6334, 0.5193, 0.8635], ["O", 0.3892, 0.3422, 0.7503], ["O", 0.6067, 0.1749, 0.674], ["O", 0.9388, 0.2963, 0.6798], ["O", 0.6434, 0.8625, 0.9662], ["O", 0.2961, 0.1588, 0.6216], ["O", 0.9665, 0.6415, 0.9152], ["O", 0.8234, 0.8295, 0.7126], ["Si", 0.0469, 0.2998, 0.8861], ["Si", 0.4932, 0.8091, 0.7051], ["N", 0.4583, 0.1338, 0.725], ["Ta", 0.607, 0.6852, 0.8079], ["Ta", 0.3266, 0.2103, 0.8915], ["O", 0.7172, 0.3746, 0.7465], ["N", 0.1936, 0.3566, 0.623], ["O", 0.907, 0.5694, 0.818], ["N", 0.9942, 0.4993, 0.9612]]}, "structure_after_r2scan": {"lattice_angstrom": [[9.228, 5.328, 0.0], [-9.228, 5.328, 0.0], [0.0, 0.0, 46.748]], "sites_fractional": [["Si", 0.0058, 0.4981, 0.5866], ["Si", 0.1679, 0.8333, 0.5847], ["Si", 0.9969, 0.0015, 0.5844], ["Si", 0.1713, 0.3317, 0.5865], ["Si", 0.3346, 0.6675, 0.5856], ["Si", 0.3272, 0.1613, 0.5871], ["Si", 0.5013, 0.5074, 0.589], ["Si", 0.6678, 0.8377, 0.5853], ["Si", 0.4952, 0.9978, 0.5891], ["Si", 0.6616, 0.3247, 0.588], ["Si", 0.8339, 0.6666, 0.5793], ["Si", 0.8322, 0.1655, 0.5848], ["C", 0.1668, 0.6666, 0.5723], ["C", 0.3315, 0.9999, 0.5725], ["C", 0.1653, 0.165, 0.5722], ["C", 0.3364, 0.5013, 0.5725], ["C", 0.4999, 0.8328, 0.5732], ["C", 0.4986, 0.3351, 0.5757], ["C", 0.6672, 0.6678, 0.5731], ["C", 0.832, 0.9999, 0.5706], ["C", 0.665, 0.1651, 0.5729], ["C", 0.8336, 0.4971, 0.5752], ["C", 0.9998, 0.834, 0.5721], ["C", 0.0018, 0.3323, 0.5727], ["Si", 0.1674, 0.6666, 0.5322], ["Si", 0.3336, 0.0002, 0.5327], ["Si", 0.1664, 0.1669, 0.5323], ["Si", 0.3342, 0.4999, 0.5326], ["Si", 0.5, 0.8338, 0.5328], ["Si", 0.4988, 0.3331, 0.5337], ["Si", 0.6657, 0.6667, 0.5318], ["Si", 0.8328, 0.0005, 0.5315], ["Si", 0.6653, 0.1656, 0.5329], ["Si", 0.8335, 0.4986, 0.5323], ["Si", 0.0004, 0.8342, 0.5313], ["Si", 0.0009, 0.3331, 0.5325], ["C", 0.1667, 0.5, 0.519], ["C", 0.3333, 0.8333, 0.519], ["C", 0.1667, 1.0, 0.519], ["C", 0.3333, 0.3333, 0.519], ["C", 0.5, 0.6667, 0.519], ["C", 0.5, 0.1667, 0.519], ["C", 0.6667, 0.5, 0.519], ["C", 0.8333, 0.8333, 0.519], ["C", 0.6667, 1.0, 0.519], ["C", 0.8333, 0.3333, 0.519], ["C", 0.0, 0.6667, 0.519], ["C", 0.0, 0.1667, 0.519], ["Si", 0.1667, 0.5, 0.4785], ["Si", 0.3333, 0.8333, 0.4785], ["Si", 0.1667, 1.0, 0.4785], ["Si", 0.3333, 0.3333, 0.4785], ["Si", 0.5, 0.6667, 0.4785], ["Si", 0.5, 0.1667, 0.4785], ["Si", 0.6667, 0.5, 0.4785], ["Si", 0.8333, 0.8333, 0.4785], ["Si", 0.6667, 1.0, 0.4785], ["Si", 0.8333, 0.3333, 0.4785], ["Si", 0.0, 0.6667, 0.4785], ["Si", 0.0, 0.1667, 0.4785], ["C", 0.1667, 0.6667, 0.465], ["C", 0.3333, 0.0, 0.465], ["C", 0.1667, 0.1667, 0.465], ["C", 0.3333, 0.5, 0.465], ["C", 0.5, 0.8333, 0.465], ["C", 0.5, 0.3333, 0.465], ["C", 0.6667, 0.6667, 0.465], ["C", 0.8333, 0.0, 0.465], ["C", 0.6667, 0.1667, 0.465], ["C", 0.8333, 0.5, 0.465], ["C", 0.0, 0.8333, 0.465], ["C", 0.0, 0.3333, 0.465], ["Si", 0.1667, 0.6667, 0.4246], ["Si", 0.3333, 0.0, 0.4246], ["Si", 0.1667, 0.1667, 0.4246], ["Si", 0.3333, 0.5, 0.4246], ["Si", 0.5, 0.8333, 0.4246], ["Si", 0.5, 0.3333, 0.4246], ["Si", 0.6667, 0.6667, 0.4246], ["Si", 0.8333, 0.0, 0.4246], ["Si", 0.6667, 0.1667, 0.4246], ["Si", 0.8333, 0.5, 0.4246], ["Si", 0.0, 0.8333, 0.4246], ["Si", 0.0, 0.3333, 0.4246], ["C", 1.0, 0.5, 0.4113], ["C", 0.1667, 0.8333, 0.4113], ["C", 0.0, 0.0, 0.4113], ["C", 0.1667, 0.3333, 0.4113], ["C", 0.3333, 0.6667, 0.4113], ["C", 0.3333, 0.1667, 0.4113], ["C", 0.5, 0.5, 0.4113], ["C", 0.6667, 0.8333, 0.4113], ["C", 0.5, 1.0, 0.4113], ["C", 0.6667, 0.3333, 0.4113], ["C", 0.8333, 0.6667, 0.4113], ["C", 0.8333, 0.1667, 0.4113], ["Si", 1.0, 0.5, 0.3708], ["Si", 0.1667, 0.8333, 0.3708], ["Si", 0.0, 0.0, 0.3708], ["Si", 0.1667, 0.3333, 0.3708], ["Si", 0.3333, 0.6667, 0.3708], ["Si", 0.3333, 0.1667, 0.3708], ["Si", 0.5, 0.5, 0.3708], ["Si", 0.6667, 0.8333, 0.3708], ["Si", 0.5, 1.0, 0.3708], ["Si", 0.6667, 0.3333, 0.3708], ["Si", 0.8333, 0.6667, 0.3708], ["Si", 0.8333, 0.1667, 0.3708], ["C", 0.1667, 0.6667, 0.3573], ["C", 0.3333, 0.0, 0.3573], ["C", 0.1667, 0.1667, 0.3573], ["C", 0.3333, 0.5, 0.3573], ["C", 0.5, 0.8333, 0.3573], ["C", 0.5, 0.3333, 0.3573], ["C", 0.6667, 0.6667, 0.3573], ["C", 0.8333, 0.0, 0.3573], ["C", 0.6667, 0.1667, 0.3573], ["C", 0.8333, 0.5, 0.3573], ["C", 0.0, 0.8333, 0.3573], ["C", 0.0, 0.3333, 0.3573], ["H", 0.1667, 0.6667, 0.3344], ["H", 0.3333, 0.0, 0.3344], ["H", 0.1667, 0.1667, 0.3344], ["H", 0.3333, 0.5, 0.3344], ["H", 0.5, 0.8333, 0.3344], ["H", 0.5, 0.3333, 0.3344], ["H", 0.6667, 0.6667, 0.3344], ["H", 0.8333, 0.0, 0.3344], ["H", 0.6667, 0.1667, 0.3344], ["H", 0.8333, 0.5, 0.3344], ["H", 0.0, 0.8333, 0.3344], ["H", 0.0, 0.3333, 0.3344], ["Si", 0.0005, 0.4951, 0.9994], ["Si", 0.1638, 0.8285, 0.9978], ["Si", 0.0037, 0.0101, 0.9979], ["Si", 0.1695, 0.3337, 0.0018], ["Si", 0.3363, 0.6686, 0.0001], ["Si", 0.333, 0.1574, 0.0001], ["Si", 0.5017, 0.4998, 0.0008], ["Si", 0.6628, 0.8389, 0.9995], ["Si", 0.496, 0.9946, 0.0014], ["Si", 0.6645, 0.3322, 0.0021], ["Si", 0.8349, 0.6663, 0.0016], ["Si", 0.8314, 0.1706, 0.0001], ["C", 0.1655, 0.6638, 0.0126], ["C", 0.3293, 0.9923, 0.0141], ["C", 0.1698, 0.1665, 0.0137], ["C", 0.3359, 0.5015, 0.0132], ["C", 0.4989, 0.8323, 0.0153], ["C", 0.4967, 0.3304, 0.0139], ["C", 0.6684, 0.6702, 0.0127], ["C", 0.8342, 0.0031, 0.012], ["C", 0.6634, 0.1649, 0.0136], ["C", 0.835, 0.4994, 0.0143], ["C", 0.0002, 0.8375, 0.0114], ["C", 0.0007, 0.3323, 0.014], ["Si", 0.1666, 0.6664, 0.0533], ["Si", 0.3319, 0.9977, 0.0539], ["Si", 0.1672, 0.1661, 0.0538], ["Si", 0.3341, 0.5005, 0.0538], ["Si", 0.4995, 0.833, 0.0545], ["Si", 0.4985, 0.3322, 0.054], ["Si", 0.6671, 0.6678, 0.0536], ["Si", 0.8337, 0.0006, 0.0531], ["Si", 0.6658, 0.166, 0.054], ["Si", 0.8341, 0.4999, 0.0542], ["Si", 0.0004, 0.8348, 0.0531], ["Si", 0.9999, 0.3334, 0.054], ["C", 0.1667, 0.5, 0.0672], ["C", 0.3333, 0.8333, 0.0672], ["C", 0.1667, 1.0, 0.0672], ["C", 0.3333, 0.3333, 0.0672], ["C", 0.5, 0.6667, 0.0672], ["C", 0.5, 0.1667, 0.0672], ["C", 0.6667, 0.5, 0.0672], ["C", 0.8333, 0.8333, 0.0672], ["C", 0.6667, 1.0, 0.0672], ["C", 0.8333, 0.3333, 0.0672], ["C", 0.0, 0.6667, 0.0672], ["C", 0.0, 0.1667, 0.0672], ["Si", 0.1667, 0.5, 0.1077], ["Si", 0.3333, 0.8333, 0.1077], ["Si", 0.1667, 1.0, 0.1077], ["Si", 0.3333, 0.3333, 0.1077], ["Si", 0.5, 0.6667, 0.1077], ["Si", 0.5, 0.1667, 0.1077], ["Si", 0.6667, 0.5, 0.1077], ["Si", 0.8333, 0.8333, 0.1077], ["Si", 0.6667, 1.0, 0.1077], ["Si", 0.8333, 0.3333, 0.1077], ["Si", 0.0, 0.6667, 0.1077], ["Si", 0.0, 0.1667, 0.1077], ["C", 0.1667, 0.6667, 0.1212], ["C", 0.3333, 0.0, 0.1212], ["C", 0.1667, 0.1667, 0.1212], ["C", 0.3333, 0.5, 0.1212], ["C", 0.5, 0.8333, 0.1212], ["C", 0.5, 0.3333, 0.1212], ["C", 0.6667, 0.6667, 0.1212], ["C", 0.8333, 0.0, 0.1212], ["C", 0.6667, 0.1667, 0.1212], ["C", 0.8333, 0.5, 0.1212], ["C", 0.0, 0.8333, 0.1212], ["C", 0.0, 0.3333, 0.1212], ["Si", 0.1667, 0.6667, 0.1616], ["Si", 0.3333, 0.0, 0.1616], ["Si", 0.1667, 0.1667, 0.1616], ["Si", 0.3333, 0.5, 0.1616], ["Si", 0.5, 0.8333, 0.1616], ["Si", 0.5, 0.3333, 0.1616], ["Si", 0.6667, 0.6667, 0.1616], ["Si", 0.8333, 0.0, 0.1616], ["Si", 0.6667, 0.1667, 0.1616], ["Si", 0.8333, 0.5, 0.1616], ["Si", 0.0, 0.8333, 0.1616], ["Si", 0.0, 0.3333, 0.1616], ["C", 1.0, 0.5, 0.1749], ["C", 0.1667, 0.8333, 0.1749], ["C", 0.0, 0.0, 0.1749], ["C", 0.1667, 0.3333, 0.1749], ["C", 0.3333, 0.6667, 0.1749], ["C", 0.3333, 0.1667, 0.1749], ["C", 0.5, 0.5, 0.1749], ["C", 0.6667, 0.8333, 0.1749], ["C", 0.5, 1.0, 0.1749], ["C", 0.6667, 0.3333, 0.1749], ["C", 0.8333, 0.6667, 0.1749], ["C", 0.8333, 0.1667, 0.1749], ["Si", 1.0, 0.5, 0.2154], ["Si", 0.1667, 0.8333, 0.2154], ["Si", 0.0, 0.0, 0.2154], ["Si", 0.1667, 0.3333, 0.2154], ["Si", 0.3333, 0.6667, 0.2154], ["Si", 0.3333, 0.1667, 0.2154], ["Si", 0.5, 0.5, 0.2154], ["Si", 0.6667, 0.8333, 0.2154], ["Si", 0.5, 1.0, 0.2154], ["Si", 0.6667, 0.3333, 0.2154], ["Si", 0.8333, 0.6667, 0.2154], ["Si", 0.8333, 0.1667, 0.2154], ["C", 0.1667, 0.6667, 0.2289], ["C", 0.3333, 0.0, 0.2289], ["C", 0.1667, 0.1667, 0.2289], ["C", 0.3333, 0.5, 0.2289], ["C", 0.5, 0.8333, 0.2289], ["C", 0.5, 0.3333, 0.2289], ["C", 0.6667, 0.6667, 0.2289], ["C", 0.8333, 0.0, 0.2289], ["C", 0.6667, 0.1667, 0.2289], ["C", 0.8333, 0.5, 0.2289], ["C", 0.0, 0.8333, 0.2289], ["C", 0.0, 0.3333, 0.2289], ["H", 0.1667, 0.6667, 0.2518], ["H", 0.3333, 0.0, 0.2518], ["H", 0.1667, 0.1667, 0.2518], ["H", 0.3333, 0.5, 0.2518], ["H", 0.5, 0.8333, 0.2518], ["H", 0.5, 0.3333, 0.2518], ["H", 0.6667, 0.6667, 0.2518], ["H", 0.8333, 0.0, 0.2518], ["H", 0.6667, 0.1667, 0.2518], ["H", 0.8333, 0.5, 0.2518], ["H", 0.0, 0.8333, 0.2518], ["H", 0.0, 0.3333, 0.2518], ["O", 0.6283, 0.1504, 0.8511], ["O", 0.5288, 0.7209, 0.6775], ["O", 0.1468, 0.2161, 0.874], ["Ta", 0.9862, 0.47, 0.681], ["Si", 0.7297, 0.0708, 0.8541], ["Ta", 0.542, 0.7329, 0.882], ["O", 0.3263, 0.1027, 0.8519], ["O", 0.184, 0.4034, 0.7601], ["Si", 0.8242, 0.7157, 0.6879], ["O", 0.0315, 0.4918, 0.6214], ["O", 0.0757, 0.4344, 0.8823], ["O", 0.2786, 0.6824, 0.7869], ["Si", 0.4477, 0.0391, 0.6916], ["Si", 0.7932, 0.9291, 0.7291], ["N", 0.906, 0.1775, 0.8596], ["O", 0.3568, 0.6825, 0.9656], ["O", 0.4929, 0.3088, 0.6621], ["Ta", 0.0709, 0.2061, 0.8274], ["O", 0.5975, 0.4851, 0.83], ["O", 0.3297, 0.1217, 0.9662], ["O", 0.9379, 0.1738, 0.799], ["O", 0.2012, 0.975, 0.9059], ["O", 0.3795, 0.459, 0.6703], ["N", 0.9968, 0.241, 0.9228], ["Si", 0.5297, 0.5909, 0.6589], ["O", 0.9087, 0.0851, 0.7164], ["O", 0.6806, 0.4911, 0.9205], ["Si", 0.9139, 0.3224, 0.9415], ["Si", 0.8323, 0.0003, 0.632], ["Si", 0.2971, 0.3543, 0.7739], ["O", 0.9564, 0.8317, 0.6681], ["O", 0.974, 0.9945, 0.6191], ["O", 0.7871, 0.6166, 0.765], ["O", 0.5212, 0.5495, 0.6236], ["O", 0.1692, 0.3337, 0.9672], ["O", 0.83, 0.1988, 0.9658], ["Si", 0.4875, 0.817, 0.947], ["Ta", 0.1397, 0.8621, 0.6578], ["Si", 0.1836, 0.4972, 0.6336], ["N", 0.0228, 0.6028, 0.7662], ["O", 0.6633, 0.3502, 0.9672], ["O", 0.0206, 0.0494, 0.963], ["Ta", 0.9308, 0.6755, 0.7988], ["O", 0.8655, 0.9477, 0.7604], ["Si", 0.1038, 0.2018, 0.9442], ["O", 0.8182, 0.3413, 0.9164], ["O", 0.1316, 0.8088, 0.8075], ["O", 0.6234, 0.8852, 0.7252], ["O", 0.8312, 0.6365, 0.9648], ["O", 0.689, 0.6155, 0.6675], ["N", 0.1318, 0.1675, 0.6757], ["O", 0.8023, 0.7528, 0.8125], ["O", 0.6307, 0.8003, 0.7859], ["Ta", 0.2897, 0.2711, 0.6526], ["O", 0.1922, 0.4172, 0.8346], ["O", 0.8777, 0.6168, 0.7051], ["O", 0.2233, 0.239, 0.799], ["Ta", 0.1901, 0.5784, 0.7529], ["O", 0.6908, 0.8533, 0.6202], ["O", 0.6438, 0.9374, 0.8767], ["O", 0.2386, 0.2275, 0.9248], ["O", 0.6678, 0.3152, 0.6222], ["O", 0.1836, 0.6515, 0.8427], ["Ta", 0.4601, 0.0894, 0.8299], ["O", 0.4793, 0.1529, 0.7916], ["Si", 0.2432, 0.7523, 0.8151], ["O", 0.7027, 0.99, 0.8234], ["Ta", 0.3311, 0.9903, 0.9356], ["Si", 0.9676, 0.1397, 0.6845], ["O", 0.1703, 0.5095, 0.6671], ["O", 0.4022, 0.8678, 0.9224], ["O", 0.4336, 0.5045, 0.7841], ["O", 0.2992, 0.0165, 0.6754], ["O", 0.3159, 0.6473, 0.6204], ["Ta", 0.8256, 0.9524, 0.7998], ["Ta", 0.4952, 0.2203, 0.753], ["O", 0.4774, 0.9916, 0.622], ["O", 0.509, 0.6963, 0.8379], ["O", 0.3413, 0.6058, 0.8798], ["O", 0.3463, 0.6717, 0.7263], ["O", 0.8377, 0.007, 0.6658], ["Si", 0.632, 0.2921, 0.6564], ["O", 0.3944, 0.8958, 0.8245], ["N", 0.1449, 0.8092, 0.9607], ["O", 0.6531, 0.6425, 0.8773], ["O", 0.4223, 0.8779, 0.6903], ["O", 0.4813, 0.9722, 0.9664], ["O", 0.7938, 0.4123, 0.6687], ["O", 0.454, 0.1628, 0.9144], ["O", 0.9916, 0.0008, 0.8252], ["Si", 0.2007, 0.5277, 0.8591], ["O", 0.5319, 0.5062, 0.9657], ["O", 0.4668, 0.3603, 0.8778], ["O", 0.1396, 0.8223, 0.6191], ["O", 0.1048, 0.6956, 0.6736], ["O", 0.5367, 0.7386, 0.9215], ["Si", 0.811, 0.4799, 0.9044], ["O", 0.8357, 0.1445, 0.6194], ["Ta", 0.8584, 0.5285, 0.7416], ["Si", 0.6646, 0.4905, 0.9538], ["Si", 0.0105, 0.6509, 0.9482], ["O", 0.0227, 0.4869, 0.7207], ["O", 0.7594, 0.4682, 0.872], ["Si", 0.6181, 0.4849, 0.8641], ["O", 0.3647, 0.293, 0.7498], ["O", 0.5953, 0.1467, 0.6744], ["O", 0.9408, 0.2767, 0.68], ["O", 0.6414, 0.8575, 0.9657], ["O", 0.2951, 0.15, 0.6212], ["O", 0.9605, 0.6258, 0.915], ["O", 0.795, 0.7956, 0.7133], ["Si", 0.0247, 0.2618, 0.8864], ["Si", 0.4831, 0.784, 0.7048], ["N", 0.4424, 0.0855, 0.7259], ["Ta", 0.5787, 0.6379, 0.8088], ["Ta", 0.3082, 0.1785, 0.8916], ["O", 0.6971, 0.339, 0.7449], ["N", 0.1925, 0.3488, 0.623], ["O", 0.879, 0.5239, 0.819], ["N", 0.992, 0.4898, 0.9614]]}, "definitions": "The barrier for holes is the channel's valence edge less the insulator's, and that for electrons is the insulator's conduction edge less the channel's. By our own rule, the glass's valence edge passes over one filled level for every 20 anions, which in oxides usually puts it 0.2 to 0.7 eV under the highest, and with nitrogen can put it further. Its conduction edge passes over up to as many empty levels that are spread over fewer than ten atoms.", "run_times": ["r²SCAN and HSE06 on the channel's crystal (8 atoms): 8 s on 16 vCPUs (Intel Xeon).", "melt, quench and vibrations of the glass with PET-MAD, 6 runs (108 atoms): 1,920 to 2,164 s each on 4 vCPUs (AMD EPYC).", "r²SCAN relaxation of the glass in the DFT code, 6 runs (108 atoms): 183 to 544 s each on 16 vCPUs (AMD EPYC, Intel Xeon).", "levels of the glass in the DFT code, once with HSE06 and twice with dielectric-dependent PBE0, 6 runs (108 atoms): 189 to 518 s each on 16 vCPUs (AMD EPYC, Intel Xeon).", "melt and quench of the insulator on the channel with PET-MAD, 10 runs (288 atoms): 819 to 2,105 s each on 16 vCPUs (AMD EPYC, Intel Xeon).", "r²SCAN relaxation of the stack in the DFT code, 10 runs (384 atoms): 202 to 443 s each on 16 vCPUs (AMD EPYC, Intel Xeon)."]}